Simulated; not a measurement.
{"material": "amorphous Y₃₂Si₂₈Mg₂₇Al₁₃ oxide", "family": "silicate, aluminate and oxynitride glasses", "design": {"Al": 13, "Mg": 27, "Sr": 0, "La": 0, "Y": 32, "Sc": 0, "Ta": 0, "Ti": 0, "nitrogen": 0}, "nominal_atomic_percent": {"Y": 12.77, "Si": 11.18, "Mg": 10.78, "Al": 5.19, "O": 60.08}, "method": "A learned potential (a NEP fitted to r²SCAN) cooled 16 melts of about 401 atoms from 3652 K at 7 K/ps in LAMMPS. Anions were kept from pairing in the melts, and any percentage of N in the name is of the anions. The densities and neighbours are the potential's, at 300 K, over the 16 that stayed amorphous. The mean coordination counts the anions around a cation, which lie within 2.4 Å of Al, 2.7 Å of Mg, 2.1 Å of Si and 3 Å of Y. The neighbours are counted in the same way. The rest are means over small cells, which the potential quenched faster. r²SCAN in the DFT code relaxed the atoms without spin, in a cell whose volume the potential had set, and HSE06 was run on the result. A gap lies between a cell's highest filled and lowest empty levels at Γ, so tail and defect states count. The formation energy is from the elements' crystals and O₂ and N₂ molecules, with no correction. The quench is many orders of magnitude faster than any real melt's, and the glass has no hydrogen or pores, so a deposited film may be denser or lighter. This composition may crystallise or unmix when it is really melted.", "check_against_measurements": {"summary": "This method's density was compared with 56 measurements on bulk silicate, aluminate and oxynitride glasses, of which 23 were new after the potential's last refit. It was 4% low on average and 11% low at worst, in the only glass with Ta, and a change between two glasses was off by 3.7% (root mean square). Only one glass had Ti, and every one with nitrogen also had Mg, Sr, Sc, Y or La. The number density is the same quantity over the known mean mass, so it has the same errors. No deposited film was compared, and nor was any gap, formation energy or coordination number.", "properties": {"density": {"bar": "met", "least_change_taken_as_resolved": "8%"}, "number density": {"bar": "met", "least_change_taken_as_resolved": "8%"}}}, "density_g_per_cm3": {"mean": 3.676, "standard_error": 0.01}, "atoms_per_nm3": {"mean": 78.699, "standard_error": 0.21}, "mean_coordination": {"mean": 5.128, "standard_error": 0.013}, "formation_energy_ev_per_atom": {"mean": -3.252, "standard_error": 0.006}, "r2scan_gap_ev": {"mean": 4.483, "standard_error": 0.05}, "hse06_gap_ev": {"mean": 5.522, "standard_error": 0.053}, "each_glass_density_g_per_cm3": [3.677, 3.746, 3.672, 3.668, 3.648, 3.629, 3.732, 3.643, 3.671, 3.656, 3.629, 3.644, 3.726, 3.695, 3.634, 3.746], "neighbours": {"Al": {"O": {"number": 4.213, "distance_angstrom": 1.797}}, "Mg": {"O": {"number": 4.928, "distance_angstrom": 2.091}}, "Si": {"O": {"number": 4.001, "distance_angstrom": 1.638}}, "Y": {"O": {"number": 6.656, "distance_angstrom": 2.373}}}, "small_cells": {"asked": 6, "relaxed": 6, "with_hse06": 6, "whose_relaxation_ended_early": 0, "with_crystalline_order": 0}, "run_times": ["a learned potential's quench at 7 K/ps in LAMMPS, 4 melts to a run, 4 runs (398 to 401 atoms): 3,438 to 3,697 s each on 4 vCPUs (AMD EPYC).", "a learned potential's quench of 6 small cells in LAMMPS (80 atoms): 309 s on 4 vCPUs (AMD EPYC).", "r²SCAN relaxation, 6 runs (78 to 80 atoms): 32 to 63 s each on 16 vCPUs (Intel Xeon).", "r²SCAN single point, 6 runs (78 to 80 atoms): 8 to 15 s each on 16 vCPUs (Intel Xeon).", "HSE06 single point, 6 runs (78 to 80 atoms): 24 to 42 s each on 16 vCPUs (Intel Xeon)."]}